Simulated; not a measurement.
{"formula": "C5H5Cl2CuNO", "space_group": "P2_1/c", "property": "band gap", "method": {"name": "HSE06, without phonons or spin–orbit coupling", "program": "dft", "known_error": "In our tests on nine magnetic oxides of copper, HSE06's gap was always wider than the measured one, by 1.4 eV on average."}, "notes": ["Whether the gap is direct is judged in the zone of the magnetic cell, which is twice as large as the crystal's primitive cell and folds its bands.", "Excitations within a partly filled d shell can absorb light far below this gap.", "The remaining notes are on the crystal's structure and ground state.", "r²SCAN+rVV10 can choose the wrong magnetic order, or give one to a crystal that really has none."], "values": {"band_gap_eV": 3.16, "gap_type": "indirect, but nearly direct", "least_direct_gap_eV": 3.18, "sizes_of_the_largest_moments_within_atomic_spheres_μB": {"Cu": 0.69}}, "structure": {"cell": {"a": 5.843, "b": 13.492, "c": 9.562, "beta": 106.51}, "sites": [["N", "4e", 0.0755, 0.1808, 0.4633], ["H", "4e", 0.0836, 0.5899, 0.4818], ["H", "4e", 0.1534, 0.7339, 0.9245], ["H", "4e", 0.208, 0.0543, 0.8731], ["H", "4e", 0.2926, 0.13, 0.3427], ["H", "4e", 0.3989, 0.1979, 0.7843], ["Cu", "4e", 0.2758, 0.5211, 0.0907], ["C", "4e", 0.0085, 0.1484, 0.9788], ["C", "4e", 0.0348, 0.7554, 0.9879], ["C", "4e", 0.1675, 0.1296, 0.8979], ["C", "4e", 0.2232, 0.1958, 0.3805], ["C", "4e", 0.2751, 0.2087, 0.8485], ["O", "4e", 0.0323, 0.0873, 0.4967], ["Cl", "4e", 0.3701, 0.618, 0.2862], ["Cl", "4e", 0.3978, 0.5729, 0.8541]], "relaxed_in": "r²SCAN+rVV10", "starting_structure": "a measured one from the Crystallography Open Database"}, "ground_state": {"method": "r²SCAN+rVV10", "program": "dft", "energy_above_hull_meV_per_atom": 332, "band_gap_eV": 1.31, "magnetic_order": "antiferromagnetic"}, "run_times": {"this_property": ["HSE06 single point with band energies (120 atoms, 4 k-points, bands at 2 k-points, spin-polarised): 1.9 min on 32 vCPUs (AMD EPYC)."]}}